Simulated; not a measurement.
{"property": "core-level binding energies and their shifts (XPS)", "surface": "bare Ta(110)", "species": "pyridine (pyridine), adsorbed whole. Its N is bonded to 2 Ta of the surface; 3 of its C are each bonded to 1 Ta of the surface; 2 of its C are each bonded to 2 Ta of the surface.", "structure_from": "r²SCAN+rVV10 in our DFT code relaxed it, after a search with a learned potential. It's the lowest structure found in which the adsorbate stays whole, and its reactions, which may lead lower, weren't searched for. In that functional it lies at -4.03 eV from the clean slab and the free adsorbate.", "series": ["Core levels after adsorption of pyridine on the close-packed faces of bare metals, changing the metal"], "slab": "The slab was cut from the bulk crystal, with 4 atomic layers. The lowest 2 are held at the bulk's places. Here its cell has 64 Ta, 5 C, N and 5 H in all, on 1.23 nm², which makes 0.81 of the added species per nm².", "definition": "A binding energy is the energy that takes one electron out of that atom's core shell, with the other electrons relaxed and the nuclei held, as in the main line of an X-ray photoelectron spectrum (XPS). It counts from the Fermi level. For a shift from a gas, the clean face's work function is added. A shift is this line less the other, so that a positive one is a higher binding energy. Its initial-state part is the change in the depth of the shell's Kohn–Sham level without a hole, and its final-state part is the rest, which is negative where the hole is better screened. Satellites, multiplets and vibrations are left out.", "method": "Plane-wave PAW DFT in VASP 6.6.1, in r²SCAN, RPBE and PBEsol, all on that one structure, with a cutoff of 450 eV, real-space projectors, Gaussian smearing of 0.15 eV, a shifted 3×3 mesh, and the Coulomb kernel cut off across the vacuum. The PAW files are Ta_pv, C, N_GW and H. Each energy is the difference of two self-consistent total energies, with and without the hole (ΔSCF). The hole is spherical and has no spin, and the rest of the core is frozen. The runs have no spin. The electron goes to the Fermi level. Our own classical correction, for a charge and its mirror image with the calculated dipole, takes out the repulsion of the hole's periodic images. Charges are Bader's, from critic2, and count the hole's own. They're only a rough guide to a shift, since a hole makes its atom's basin swell, and the border between two atoms of one element moves easily. So a species' gain of Bader electrons overstates what the hole draws from the slab, most of all where its atom is bonded to the surface. A bond here is a distance within about 0.4 Å of the sum of two covalent radii.", "scale": "The calculation gives only differences, so each functional is made to match one measured line of each element, which no shift depends on: N 1s at 405.52 eV in NH3 gas (as given by Jana and Herbert, 2023); C 1s at 290.84 eV in CH4 gas (as given by Wang and Chong, 2025); Ta 4f7/2 at 21.6 eV from the Fermi level in tantalum (as given by the X-Ray Data Booklet).", "known_errors": "Our lab check was on faces of metals, clean and with atoms or small molecules. r²SCAN missed 19 measured shifts of the substrate's own top atoms by 0.07 eV on average, or 20% of their mean size (RPBE by 0.06 eV and PBEsol by 0.06 eV), and by 0.1 at most, and had the right sign in 15 of the 15 of 0.2 eV or more. It missed 34 binding energies by 0.20 eV on average, or 0.05% (RPBE by 0.26 eV and PBEsol by 0.27 eV), and by 0.7 at most. In a change of those from one species or surface to another it missed by 0.29 eV, or 23% of the changes' mean size. That met our own marks. It had no case like this one, with such a species on this sort of substrate, so these values' errors may be larger. On the molecules by which we chose the PAW files, r²SCAN's shifts differed on average from those of all-electron PySCF, whose whole core relaxes, by 0.04 eV for N (1%; 8 molecules; 0.02 eV in the final-state part alone), 0.05 eV for C (1%; 10 molecules; 0.03 eV in the final-state part alone) and 0.19 eV for Ta (6%; 3 molecules; 0.07 eV in the final-state part alone). In tests on Al, Cu or Ru, a line moved by 0.02 eV on average and 0.07 at most with the holes twice as far apart, at the same coverage (6 holes, in PBEsol); by 0.01 eV on average and 0.02 at most with a finer k-mesh (6 holes, in PBEsol); by 0.04 eV on average and 0.14 at most with a cutoff of 600 eV and exact projectors (6 holes, in r²SCAN). At the top of a tall species the holes' distance moved one by 0.11 eV. No thicker slab of a metal was tested. No shift of a surface species from a free molecule was checked against measurements, and such a one also has the error of the face's vacuum level. The lines are for this coverage, and include the field of the species in the other cells. In three PBEsol tests outside metals, a quarter of the coverage moved a line by 0.14 to 0.37 eV, or 14 to 27% of the species' change to the vacuum level. A line also depends on its structure: bonds 0.02 Å shorter moved one molecule's Hf 4f by 0.22 eV.", "substrate": {"about": "Its own lines are of a hole in a supercell of 64 atoms of the bulk crystal, at the slab's calculated lattice. The scales' crystals have lattices of their own, so even a pure metal's line can differ a little from the one that sets its scale.", "binding_energy_eV": {"Ta 4f7/2": {"r²SCAN": 21.57, "RPBE": 21.57, "PBEsol": 21.57}}, "clean_face's_work_function_eV": {"r²SCAN": 4.89, "RPBE": 4.66, "PBEsol": 4.88}, "work_function_with_the_species_in_r²SCAN_eV": 4.11}, "lines": [{"line": "N 1s", "atom": "N1", "which_is": "N in pyridine, bonded to 2 C, and to 2 Ta of the surface", "atoms_like_it_with_itself": 1, "bond_lengths_ang": {"C": [1.4, 1.45], "surface Ta": [2.03, 2.29]}, "height_over_the_clean_face's_outermost_heavy_atom_ang": 1.6, "binding_energy_eV": {"r²SCAN": 398.6, "RPBE": 398.65, "PBEsol": 398.82}, "shifts": [{"from": "free pyridine's N bonded to 2 C", "eV": {"r²SCAN": -1.09, "RPBE": -1.17, "PBEsol": -0.98}, "initial-state_part_in_r²SCAN_eV": 2.14, "final-state_part_in_r²SCAN_eV": -3.23}], "in_r²SCAN": {"bader_charge_without_and_with_the_hole_e": [-1.37, -1.25], "species'_gain_of_bader_electrons_with_the_hole": 0.76, "correction_for_the_hole's_images_already_included_eV": 0.0}}, {"line": "C 1s", "atom": "C2", "which_is": "C in pyridine, bonded to H, N and C, and to Ta of the surface", "atoms_like_it_with_itself": 1, "bond_lengths_ang": {"H": [1.09], "N": [1.45], "C": [1.5], "surface Ta": [2.35]}, "height_over_the_clean_face's_outermost_heavy_atom_ang": 1.9, "binding_energy_eV": {"r²SCAN": 284.63, "RPBE": 284.69, "PBEsol": 284.82}, "shifts": [{"from": "free pyridine's C bonded to H, N and C", "eV": {"r²SCAN": -1.82, "RPBE": -1.87, "PBEsol": -1.7}, "initial-state_part_in_r²SCAN_eV": 1.22, "final-state_part_in_r²SCAN_eV": -3.04}], "in_r²SCAN": {"bader_charge_without_and_with_the_hole_e": [-0.04, -0.86], "species'_gain_of_bader_electrons_with_the_hole": 0.77, "correction_for_the_hole's_images_already_included_eV": 0.0}}, {"line": "C 1s", "atom": "C3", "which_is": "C in pyridine, bonded to H, N and C, and to Ta of the surface", "atoms_like_it_with_itself": 1, "bond_lengths_ang": {"H": [1.09], "N": [1.4], "C": [1.43], "surface Ta": [2.27]}, "height_over_the_clean_face's_outermost_heavy_atom_ang": 2.1, "binding_energy_eV": {"r²SCAN": 285.18, "RPBE": 285.16, "PBEsol": 285.27}, "shifts": [{"from": "free pyridine's C bonded to H, N and C", "eV": {"r²SCAN": -1.27, "RPBE": -1.4, "PBEsol": -1.24}, "initial-state_part_in_r²SCAN_eV": 1.82, "final-state_part_in_r²SCAN_eV": -3.09}], "in_r²SCAN": {"bader_charge_without_and_with_the_hole_e": [0.19, -0.89], "species'_gain_of_bader_electrons_with_the_hole": 0.82, "correction_for_the_hole's_images_already_included_eV": 0.0}}, {"line": "C 1s", "atom": "C4", "which_is": "C in pyridine, bonded to H and 2 C, and to 2 Ta of the surface", "atoms_like_it_with_itself": 1, "bond_lengths_ang": {"H": [1.09], "C": [1.5, 1.5], "surface Ta": [2.37, 2.45]}, "height_over_the_clean_face's_outermost_heavy_atom_ang": 1.9, "binding_energy_eV": {"r²SCAN": 284.14, "RPBE": 284.21, "PBEsol": 284.34}, "shifts": [{"from": "free pyridine's C bonded to H and 2 C (the one at 290.70 eV in r²SCAN, 1.39 and 1.39 Å from its heavy neighbours)", "eV": {"r²SCAN": -1.67, "RPBE": -1.75, "PBEsol": -1.59}, "initial-state_part_in_r²SCAN_eV": 1.34, "final-state_part_in_r²SCAN_eV": -3.01}], "in_r²SCAN": {"bader_charge_without_and_with_the_hole_e": [-0.37, -1.2], "species'_gain_of_bader_electrons_with_the_hole": 0.77, "correction_for_the_hole's_images_already_included_eV": 0.0}}, {"line": "C 1s", "atom": "C5", "which_is": "C in pyridine, bonded to H and 2 C, and to 2 Ta of the surface", "atoms_like_it_with_itself": 1, "bond_lengths_ang": {"H": [1.1], "C": [1.45, 1.5], "surface Ta": [2.35, 2.42]}, "height_over_the_clean_face's_outermost_heavy_atom_ang": 2.0, "binding_energy_eV": {"r²SCAN": 284.52, "RPBE": 284.55, "PBEsol": 284.67}, "shifts": [{"from": "free pyridine's C bonded to H and 2 C (the one at 291.01 eV in r²SCAN, 1.39 and 1.39 Å from its heavy neighbours)", "eV": {"r²SCAN": -1.6, "RPBE": -1.69, "PBEsol": -1.53}, "initial-state_part_in_r²SCAN_eV": 1.53, "final-state_part_in_r²SCAN_eV": -3.13}], "in_r²SCAN": {"bader_charge_without_and_with_the_hole_e": [-0.4, -1.28], "species'_gain_of_bader_electrons_with_the_hole": 0.78, "correction_for_the_hole's_images_already_included_eV": 0.0}}, {"line": "C 1s", "atom": "C6", "which_is": "C in pyridine, bonded to H and 2 C, and to Ta of the surface", "atoms_like_it_with_itself": 1, "bond_lengths_ang": {"H": [1.08], "C": [1.43, 1.45], "surface Ta": [2.32]}, "height_over_the_clean_face's_outermost_heavy_atom_ang": 2.3, "binding_energy_eV": {"r²SCAN": 284.55, "RPBE": 284.52, "PBEsol": 284.63}, "shifts": [{"from": "free pyridine's C bonded to H and 2 C (the one at 290.70 eV in r²SCAN, 1.39 and 1.39 Å from its heavy neighbours)", "eV": {"r²SCAN": -1.27, "RPBE": -1.44, "PBEsol": -1.3}, "initial-state_part_in_r²SCAN_eV": 1.93, "final-state_part_in_r²SCAN_eV": -3.2}], "in_r²SCAN": {"bader_charge_without_and_with_the_hole_e": [-0.2, -1.27], "species'_gain_of_bader_electrons_with_the_hole": 0.85, "correction_for_the_hole's_images_already_included_eV": 0.0}}, {"line": "Ta 4f7/2", "atom": "Ta7", "which_is": "surface Ta bonded to 10 Ta, and to 3 C and N of the species", "atoms_like_it_with_itself": 1, "bond_lengths_ang": {"Ta": "2.80 to 3.47", "species C": [2.27, 2.32, 2.42], "species N": [2.29]}, "height_over_the_clean_face's_outermost_heavy_atom_ang": 0.1, "binding_energy_eV": {"r²SCAN": 22.17, "RPBE": 22.14, "PBEsol": 22.13}, "shifts": [{"from": "the substrate's own line", "eV": {"r²SCAN": 0.6, "RPBE": 0.57, "PBEsol": 0.57}, "initial-state_part_in_r²SCAN_eV": 0.56, "final-state_part_in_r²SCAN_eV": 0.04}], "in_r²SCAN": {"bader_charge_without_and_with_the_hole_e": [0.53, -0.2], "correction_for_the_hole's_images_already_included_eV": 0.0}}, {"line": "Ta 4f7/2", "atom": "Ta8", "which_is": "surface Ta bonded to 10 Ta, and to 2 C of the species", "atoms_like_it_with_itself": 2, "bond_lengths_ang": {"Ta": "2.83 to 3.47", "species C": [2.35, 2.37]}, "height_over_the_clean_face's_outermost_heavy_atom_ang": 0.1, "binding_energy_eV": {"r²SCAN": 22.08, "RPBE": 22.04, "PBEsol": 22.04}, "shifts": [{"from": "the substrate's own line", "eV": {"r²SCAN": 0.51, "RPBE": 0.47, "PBEsol": 0.47}, "initial-state_part_in_r²SCAN_eV": 0.55, "final-state_part_in_r²SCAN_eV": -0.04}], "in_r²SCAN": {"bader_charge_without_and_with_the_hole_e": [0.38, -0.36], "range_of_the_like_atoms'_initial-state_shifts_from_this_one_eV": [0.0, 0.16], "correction_for_the_hole's_images_already_included_eV": 0.0}}, {"line": "Ta 4f7/2", "atom": "Ta9", "which_is": "surface Ta bonded to 10 Ta, and to N of the species", "atoms_like_it_with_itself": 1, "bond_lengths_ang": {"Ta": "2.83 to 3.41", "species N": [2.03]}, "height_over_the_clean_face's_outermost_heavy_atom_ang": 0.1, "binding_energy_eV": {"r²SCAN": 22.33, "RPBE": 22.27, "PBEsol": 22.26}, "shifts": [{"from": "the substrate's own line", "eV": {"r²SCAN": 0.76, "RPBE": 0.7, "PBEsol": 0.69}, "initial-state_part_in_r²SCAN_eV": 0.77, "final-state_part_in_r²SCAN_eV": -0.01}], "in_r²SCAN": {"bader_charge_without_and_with_the_hole_e": [0.48, -0.26], "correction_for_the_hole's_images_already_included_eV": 0.0}}], "agreement_of_the_functionals": {"shifts_whose_sign_they_agree_on": 9, "shifts_whose_sign_they_disagree_on": 0, "their_mean_span": "0.13 eV, or 11% of the shifts' mean size"}, "clean_face's_top_atoms'_binding_energies_in_r²SCAN_eV": ["Ta bonded to 10 Ta, 0.0 Å deep: 21.91", "Ta bonded to 14 Ta, 2.2 Å deep: 21.58"], "structure": {"about": "In Å, with z along the outward normal. The atoms with lines are numbered, and the rest of the species and the slab's nearest atoms follow.", "cell_ang": [[11.41, 0.0, 0.0], [-3.803, 10.757, 0.0], [0.0, 0.0, 20.0]], "atoms": ["N1 0.00 0.00 0.00", "C2 -1.24 -0.70 0.28", "C3 0.35 1.26 0.50", "C4 -2.44 0.19 0.32", "C5 -2.08 1.64 0.36", "C6 -0.76 2.13 0.71", "Ta7 -0.59 1.59 -1.54", "Ta8 -2.58 -1.25 -1.56", "Ta9 0.32 -1.30 -1.54", "H -2.88 2.32 0.69", "H -0.64 3.09 1.20", "H 1.35 1.41 0.93", "H -1.16 -1.38 1.14", "H -3.17 -0.12 1.06", "Ta -3.49 1.44 -1.51", "Ta 2.30 1.48 -1.60", "Ta 0.33 2.84 -3.87", "Ta -3.48 -2.55 -3.91", "Ta 1.33 -3.94 -1.61", "Ta -0.64 -2.57 -3.88", "Ta -1.58 0.11 -3.85", "Ta -1.63 4.23 -1.62", "Ta -5.43 -1.17 -1.62", "Ta 1.28 0.14 -3.82", "Ta -1.53 -3.92 -1.63", "Ta 3.23 -1.26 -1.62", "Ta -4.41 -3.86 -1.64", "Ta 1.28 4.21 -1.65", "Ta -2.52 2.83 -3.82", "Ta 2.22 -2.55 -3.85", "Ta -4.43 0.14 -3.87", "Ta -0.71 -6.55 -1.64"]}, "run_times": ["the ground state of a slab in VASP, in PBEsol and then RPBE and then r²SCAN (75 atoms): 1,480 s on 16 vCPUs (Intel Xeon).", "a core hole of a slab in VASP, in PBEsol and then RPBE and then r²SCAN, 9 runs (75 atoms): 1,639 to 4,163 s each on 16 vCPUs (AMD EPYC, Intel Xeon)."]}